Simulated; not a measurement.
{"formula": "LaY3", "space_group": "P-6m2", "property": "orbital make-up of the electronic states", "method": {"name": "r²SCAN, with Löwdin's projections of the states", "program": "our DFT code", "known_error": "In our tests on 61 crystals, our DFT code and VASP agreed within 0.05 eV on a centre and 1 point on a share nine times in ten, but another choice of orbitals often changes a share by 10 to 60% of itself, and typically moves a centre by 0.1 eV, or by 0.3 for an early metal's d and 0.7 for a metal's p."}, "notes": ["Our DFT code projects the states on free atoms' orbitals, made orthogonal by Löwdin's method, and our own script averages over energy, so counts and shares are approximate.", "The remaining notes are on the crystal's structure and ground state.", "r²SCAN can give a metal moments that are too large, or that the real one lacks, and can choose the wrong order."], "caution": "Some of these results are doubtful; see the notes after them.", "values": {"filled_shells": null, "shares_at_the_fermi_level_percent": null}, "structure": {"cell": {"a": 3.692, "c": 11.824}, "sites": [["La", "1a", 0, 0, 0], ["Y", "1b", 0, 0, 0.5], ["Y", "2h", "1/3", "2/3", 0.2576]], "relaxed_in": "r²SCAN", "starting_structure": "a calculated one from the Alexandria database"}, "ground_state": {"method": "r²SCAN", "program": "our DFT code", "energy_above_hull_meV_per_atom": 29, "magnetic_order": "ferrimagnetic", "kind_of_order_is_decided_in_this_method": false}, "notes_on_the_results": {"notes": ["A run for this analysis departs from the ground state's: a moment differs by 0.58 μB. So one of the two isn't converged, or they are in different states. For that reason its figures, which follow, don't count as the crystal's values. Filled states per atom, of the shells that this analysis covers, with their centre, and in brackets their mean energies around the 10% and the 90% mark: La 5d, 2.4 electrons at −1.07 eV (−1.99 to −0.25); La 4f, 0.1 electrons at −0.63 eV (−1.49 to −0.09); Y 4d, 2.0 electrons at −0.99 eV (−2.02 to −0.24). Energies are from the Fermi level, and states are counted down to −12 eV, or −17 for La 5d and Y 4d. A shell may have gaps between its marks, and a little weight in a distant band can pull either one far out. The d shells of La and Y are wide enough to take in part of their neighbours' states, so their counts can be too high. The f shell of La is empty in the free atom, so what is counted in it is mixed in from other states, and depends much on the projection.", "A run for this analysis departs from the ground state's: a moment differs by 0.58 μB. So one of the two isn't converged, or they are in different states. For that reason its figures, which follow, don't count as the crystal's values. States at the Fermi level, per eV and per atom of each element: La 5d 1.234, La 4f 0.122 and Y 4d 1.008. So the states there are 25% La 5d, 3% La 4f, 62% Y 4d and 10% in other orbitals. The d shells of La and Y are wide enough to take in part of their neighbours' states, so their shares can be too high. All the states, of both spins, per eV and atom: 1.211 at the Fermi level. Below it they average 0.882 over 0.3 eV and 1.254 over 1.5 eV, and above it 1.456 and 1.650. Within 1.5 eV of the Fermi level, and averaged over about 0.1 eV, that density is highest (2.12) at the upper end of that range. It is lowest (0.78) at −0.20 eV.", "The remaining notes are on the crystal's structure and ground state.", "The magnetic order is undecided, since the lowest states are too close to rank with confidence.", "In its magnetic order, a distortion shifts atoms by up to 0.02 Å, which is averaged out in the structure that is given."]}, "run_times": {"this_property": ["Our DFT code, r²SCAN single point with density of states, 2 runs (4 atoms, 2,646-point k-mesh for the density of states, spin-polarised): 1.9 min (363 k-points) and 5.7 min (1,445 k-points) on 16 vCPUs (Intel Xeon)."]}}